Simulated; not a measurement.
{"material": "amorphous SiO₂/largely crystalline HfO₂ with an oxide layer of 75% Ti and 25% Pm", "family": "dipole layers between amorphous silica and largely crystalline hafnia", "design": {"dopant": "Ti", "codopant": "Pm", "share": 25}, "added_cations_1e14_per_cm2": {"Pm": 1.81, "Ti": 5.44}, "method": "Learned potentials made this structure. NEP89 quenched the two films, and PET-MAD relaxed them, and then, with every mass set to 25 u, melted the middle of the stack at 5000 K, held it at 3200 K for 4.5 ps, cooled it to 1400 K in 9 ps and then to 100 K, and relaxed it. r²SCAN in our DFT code at 500 eV (PAW, Γ point, dipole correction) then relaxed it for up to 12 steps, towards 0.12 eV/Å. Atoms tagged 0 stayed where the potentials put them, and those tagged 2 moved as one body. The undoped stacks' and crystalline oxides' values were calculated beforehand in our DFT code, with the same PAW files. A threshold shift is the vacuum step of a blank, which is the same stack with a layer of HfO₂, less this stack's. The learned potential is poor for open 4f shells, so it melted La in place of Pm, and only the DFT relaxation tells the two apart. There Pm is trivalent, with its 4f electrons held in the core, so their levels are left out of the gap.", "check_against_measurements": "This method missed its check: for six elements, differences between mean shifts were 0.32 V off, where 0.25 was allowed and predicting no change gives 0.44. That supports a large change's direction, and not its size. The other quantities are unchecked. No measured shift was compared for Pm. Measured with Ti alone, in other stacks: about +0.25 V for 1 nm of its oxide (Maeng et al., Applied Physics Letters 96, 082905, 2010).", "limits": "There is no silicon channel, gate metal or fixed charge, and the layer was put at the interface by hand. The potentials have no explicit long-range electrostatics. PET-MAD's energies favour large dipoles more than r²SCAN's do, so it probably exaggerates differences between layers. The slab's free faces can set its gap. The melt's height is fixed by an assumed volume for each oxide, which the added thickness mostly repeats.", "note": "This is one small glass. Its step scatters from glass to glass by 0.6 to 1.2 V, depending on the layer, so only the mean of many is a prediction. A state's shares are as our DFT code divides it among the atoms, and another division would give other shares.", "caution": "Some of these results are doubtful; see the notes after them.", "zero_of_the_shifts": "The blank only adds HfO₂ to HfO₂, which should shift nothing, yet its vacuum step lies 0.26 ± 0.05 V from that of the stack with no layer, for an unknown cause. So the zero of these shifts is unsure by about that much, and those from the blank were mostly more negative than the measured ones. This layer's mean shift is negative from the blank and positive from the stack with no layer, so the calculation doesn't show which way it moves a threshold.", "threshold_shift_of_all_cells_V": {"mean": -0.133, "standard_error": 0.073, "cells": 127, "mean_from_the_stack_with_no_layer": 0.135}, "r2SCAN": {"vacuum_step_hafnia_less_silica_eV": -1.556, "slab_gap_eV": 2.972, "highest_filled_state_shares": {"O": 0.94, "Si": 0.0, "Hf": 0.05, "Ti": 0.01, "Pm": 0.0}, "lowest_empty_state_shares": {"O": 0.2, "Si": 0.01, "Hf": 0.02, "Ti": 0.77, "Pm": 0.0}, "threshold_shift_V": -0.349, "largest_force_left_eV_per_angstrom": 0.245, "dopants": {"Pm": {"effective_coordination_number": 5.95, "oxygen_bond_angstrom": 2.393, "share_of_its_oxygens_on_Si": 0.4, "share_of_its_oxygens_on_Hf": 0.53}, "Ti": {"effective_coordination_number": 4.73, "oxygen_bond_angstrom": 1.908, "share_of_its_oxygens_on_Si": 0.41, "share_of_its_oxygens_on_Hf": 0.56}}, "Si_O_Si_bridges": 41, "oxygens_on_one_Si": 14, "O_O_bonds": 0}, "structure_from_the_learned_potentials": {"cell_angstrom": [10.5, 10.5, 29.0], "elements": "O O O O O Si O Si O O O O Si O Si O Si O Si O O O O Si O Si Si Si O Si O O O Si O Si Si O Si Si O O Si O O Si O Si O O O O O O O Si Si O O O O Si O O O O O O Si O O Si O Hf O O O O Hf Hf O O Hf O O Hf O O Hf O Hf O O O O O Hf O Hf O O O O O O O Hf O O O Hf Hf Hf O O Hf O Hf Hf O O O Hf Hf Hf O O O O O O Hf Hf Hf O O Hf O O O O O O Hf Ti O O O Ti O O Pm O Ti O O Ti Ti O O Ti O O O O O Pm", "tags": "00010111010101100110000000010110111000000010110111001100010111111011110112222121121122112121222212112222122121122112121222111122211211121111121211111111111111111111111", "positions_angstrom": [[1.98, 3.914, 7.888], [7.871, 2.614, 8.006], [5.545, 5.747, 6.51], [4.915, 7.874, 10.09], [4.013, 0.08, 5.93], [2.61, 2.302, 11.389], [2.823, 9.362, 10.431], [1.611, 2.575, 14.127], [9.98, 6.447, 5.129], [1.634, 2.879, 12.518], [4.756, 4.007, 8.278], [6.627, 1.477, 12.18], [0.583, 4.335, 8.618], [7.283, 9.052, 10.087], [4.114, 8.752, 11.16], [0.914, 9.46, 8.868], [7.845, 2.907, 6.391], [3.23, 3.436, 10.406], [2.093, 10.431, 9.478], [8.814, 4.104, 5.87], [8.344, 1.584, 5.556], [6.611, 7.559, 8.187], [1.002, 4.284, 5.475], [5.262, 9.753, 6.546], [1.362, 9.98, 6.354], [8.335, 0.04, 6.078], [10.143, 5.045, 5.969], [8.578, 9.477, 13.799], [5.351, 8.254, 5.923], [7.154, 4.844, 11.176], [7.621, 2.985, 15.082], [2.798, 0.661, 8.182], [10.09, 5.107, 12.56], [8.278, 1.277, 11.883], [7.335, 9.946, 14.77], [9.176, 7.733, 5.767], [5.084, 4.227, 6.708], [10.095, 8.07, 7.064], [2.203, 3.553, 6.3], [0.196, 9.522, 7.419], [6.27, 3.27, 6.14], [4.989, 9.603, 8.133], [5.257, 1.13, 11.355], [9.394, 0.018, 7.333], [8.575, 1.491, 10.311], [4.734, 3.481, 9.786], [2.123, 1.965, 5.995], [2.672, 7.015, 13.168], [9.926, 9.938, 14.616], [8.22, 4.078, 10.188], [6.756, 10.362, 6.418], [8.835, 9.25, 5.149], [3.882, 7.886, 12.472], [10.237, 5.666, 18.293], [10.26, 2.956, 8.791], [2.582, 0.539, 6.583], [6.294, 7.138, 6.64], [5.093, 10.041, 11.449], [7.734, 7.048, 5.959], [5.66, 4.437, 10.691], [7.37, 6.446, 11.032], [0.386, 5.923, 11.407], [9.984, 7.255, 10.982], [1.869, 6.278, 11.965], [1.826, 1.176, 10.512], [10.331, 5.324, 7.571], [5.286, 1.915, 9.937], [0.688, 5.066, 10.045], [8.738, 2.788, 9.347], [7.342, 4.443, 12.717], [3.7, 4.014, 5.892], [5.988, 8.649, 9.159], [0.136, 2.979, 14.832], [1.757, 7.379, 22.344], [5.255, 0.696, 23.871], [0.007, 1.009, 22.045], [5.254, 3.503, 23.809], [1.701, 2.435, 20.226], [8.758, 2.129, 22.339], [5.064, 1.038, 18.457], [9.065, 2.238, 12.859], [1.755, 0.696, 23.867], [3.493, 3.694, 19.753], [8.673, 8.293, 16.665], [5.258, 8.756, 23.818], [5.258, 7.38, 22.348], [0.914, 0.632, 16.791], [1.76, 7.556, 20.194], [3.508, 10.045, 23.443], [1.841, 4.93, 19.639], [0.008, 10.047, 23.441], [7.201, 2.89, 18.007], [3.506, 1.01, 22.051], [8.757, 5.944, 23.869], [5.252, 5.942, 23.871], [7.011, 8.788, 21.866], [1.65, 1.091, 18.674], [0.006, 6.262, 22.049], [6.909, 4.311, 16.481], [7.209, 5.513, 18.164], [1.755, 5.943, 23.865], [3.506, 6.263, 22.049], [1.753, 3.503, 23.804], [7.006, 6.264, 22.056], [5.154, 3.402, 15.913], [3.5, 3.533, 21.854], [0.004, 4.792, 23.434], [5.321, 7.611, 20.159], [0.006, 8.783, 21.863], [8.718, 4.873, 20.256], [10.422, 4.051, 19.742], [3.503, 4.793, 23.435], [5.255, 2.128, 22.342], [8.59, 2.332, 20.172], [5.048, 4.95, 19.405], [7.008, 10.046, 23.447], [5.303, 2.438, 20.124], [1.755, 2.128, 22.336], [6.894, 8.979, 19.779], [1.76, 8.754, 23.813], [8.755, 3.504, 23.808], [0.002, 3.534, 21.851], [1.68, 6.424, 18.201], [5.41, 6.607, 18.153], [0.115, 8.921, 19.767], [10.115, 0.264, 19.101], [7.005, 3.537, 21.856], [7.007, 1.014, 22.058], [8.758, 8.755, 23.821], [3.514, 7.516, 18.155], [1.826, 10.14, 20.085], [7.005, 4.794, 23.44], [7.038, 4.001, 19.732], [3.456, 8.926, 19.685], [2.834, 5.127, 17.102], [8.761, 0.697, 23.868], [8.965, 4.037, 13.817], [3.353, 10.355, 18.135], [8.742, 8.128, 20.092], [6.417, 8.368, 17.883], [8.759, 0.786, 16.627], [3.515, 8.786, 21.861], [8.392, 7.992, 13.19], [8.758, 7.382, 22.349], [3.747, 4.782, 15.612], [1.509, 0.98, 14.398], [3.415, 2.329, 18.287], [8.584, 10.236, 12.31], [7.525, 9.75, 16.738], [2.836, 3.335, 14.81], [10.366, 2.675, 18.243], [1.548, 8.975, 15.767], [1.726, 8.103, 13.847], [10.318, 1.119, 15.474], [7.442, 0.102, 18.669], [0.788, 8.327, 18.002], [8.866, 1.512, 18.525], [9.478, 6.54, 16.771], [3.329, 6.015, 14.281], [8.602, 5.322, 15.633], [8.318, 7.932, 11.297], [5.149, 10.164, 19.922], [5.826, 0.426, 16.681], [3.967, 1.712, 12.193], [5.388, 5.807, 16.306], [0.607, 6.711, 16.136], [5.846, 1.616, 14.707]]}, "structure_after_r2SCAN": {"cell_angstrom": [10.5, 10.5, 29.0], "elements": "O O O O O Si O Si O O O O Si O Si O Si O Si O O O O Si O Si Si Si O Si O O O Si O Si Si O Si Si O O Si O O Si O Si O O O O O O O Si Si O O O O Si O O O O O O Si O O Si O Hf O O O O Hf Hf O O Hf O O Hf O O Hf O Hf O O O O O Hf O Hf O O O O O O O Hf O O O Hf Hf Hf O O Hf O Hf Hf O O O Hf Hf Hf O O O O O O Hf Hf Hf O O Hf O O O O O O Hf Ti O O O Ti O O Pm O Ti O O Ti Ti O O Ti O O O O O Pm", "tags": "00010111010101100110000000010110111000000010110111001100010111111011110112222121121122112121222212112222122121122112121222111122211211121111121211111111111111111111111", "positions_angstrom": [[1.98, 3.914, 7.888], [7.871, 2.614, 8.006], [5.545, 5.747, 6.51], [4.838, 7.871, 10.019], [4.013, 0.08, 5.93], [2.506, 2.344, 11.347], [2.803, 9.442, 10.461], [1.371, 2.688, 14.048], [9.98, 6.447, 5.129], [1.583, 3.033, 12.461], [4.756, 4.007, 8.278], [6.469, 1.554, 12.106], [0.583, 4.335, 8.618], [7.199, 9.12, 10.025], [4.088, 8.751, 11.123], [0.914, 9.46, 8.868], [7.845, 2.907, 6.391], [3.154, 3.462, 10.366], [2.054, 10.467, 9.479], [8.814, 4.104, 5.87], [8.344, 1.584, 5.556], [6.611, 7.559, 8.187], [1.002, 4.284, 5.475], [5.262, 9.753, 6.546], [1.362, 9.98, 6.354], [8.335, 0.04, 6.078], [10.143, 5.045, 5.969], [8.246, 9.502, 13.65], [5.351, 8.254, 5.923], [7.083, 4.878, 11.069], [7.642, 3.529, 15.142], [2.798, 0.661, 8.182], [9.989, 5.297, 12.419], [8.107, 1.298, 11.925], [6.899, 10.056, 14.407], [9.176, 7.733, 5.767], [5.084, 4.227, 6.708], [10.095, 8.07, 7.064], [2.203, 3.553, 6.3], [0.196, 9.522, 7.419], [6.27, 3.27, 6.14], [4.989, 9.603, 8.133], [5.111, 1.107, 11.312], [9.394, 0.018, 7.333], [8.587, 1.724, 10.461], [4.658, 3.451, 9.761], [2.123, 1.965, 5.995], [2.529, 7.265, 13.096], [9.573, 10.022, 14.46], [8.187, 4.253, 10.028], [6.756, 10.362, 6.418], [8.835, 9.25, 5.149], [3.897, 7.821, 12.394], [9.677, 6.142, 17.853], [10.26, 2.956, 8.791], [2.582, 0.539, 6.583], [6.294, 7.138, 6.64], [5.085, 10.018, 11.426], [7.734, 7.048, 5.959], [5.603, 4.368, 10.678], [7.174, 6.49, 10.994], [0.26, 6.114, 11.253], [9.777, 7.338, 10.729], [1.591, 6.772, 11.872], [1.705, 1.227, 10.472], [10.331, 5.324, 7.571], [5.145, 1.866, 9.882], [0.695, 5.133, 10.016], [8.724, 2.889, 9.336], [7.329, 4.378, 12.577], [3.7, 4.014, 5.892], [5.933, 8.642, 9.123], [-0.101, 3.238, 14.591], [1.052, 7.846, 21.871], [4.55, 1.163, 23.398], [-0.698, 1.476, 21.572], [4.549, 3.97, 23.336], [1.011, 2.935, 19.761], [8.053, 2.596, 21.866], [4.362, 1.497, 17.919], [8.671, 2.034, 13.245], [1.05, 1.163, 23.394], [2.843, 4.187, 19.227], [8.091, 8.674, 16.349], [4.554, 9.223, 23.344], [4.553, 7.847, 21.875], [0.189, 1.059, 16.449], [1.102, 8.034, 19.696], [2.803, 10.511, 22.97], [1.18, 5.404, 19.265], [-0.696, 10.513, 22.968], [6.57, 3.336, 17.578], [2.802, 1.477, 21.578], [8.052, 6.41, 23.396], [4.547, 6.409, 23.398], [6.306, 9.255, 21.393], [0.941, 1.588, 18.235], [-0.698, 6.729, 21.576], [6.549, 4.937, 16.112], [6.479, 5.96, 17.858], [1.05, 6.409, 23.392], [2.802, 6.73, 21.576], [1.048, 3.97, 23.331], [6.301, 6.731, 21.583], [4.991, 3.852, 15.282], [2.795, 3.999, 21.381], [-0.701, 5.259, 22.96], [4.565, 8.08, 19.691], [-0.698, 9.25, 21.39], [8.071, 5.289, 19.795], [9.781, 4.513, 19.297], [2.798, 5.26, 22.962], [4.551, 2.595, 21.869], [7.874, 2.719, 19.723], [4.448, 5.432, 19.229], [6.303, 10.513, 22.974], [4.605, 2.869, 19.611], [1.051, 2.595, 21.862], [6.191, 9.374, 19.307], [1.055, 9.221, 23.34], [8.051, 3.971, 23.335], [-0.703, 4.001, 21.378], [1.177, 6.865, 17.832], [4.611, 6.915, 17.757], [-0.606, 9.383, 19.282], [9.416, 0.722, 18.673], [6.3, 4.004, 21.383], [6.302, 1.48, 21.584], [8.054, 9.222, 23.348], [2.824, 8.126, 17.614], [1.134, 10.602, 19.595], [6.3, 5.26, 22.967], [6.362, 4.429, 19.316], [2.786, 9.437, 19.223], [2.772, 5.535, 17.159], [8.057, 1.164, 23.395], [8.881, 4.438, 13.821], [2.632, 10.808, 17.589], [8.047, 8.56, 19.65], [5.715, 8.72, 17.427], [8.055, 1.151, 16.09], [2.811, 9.253, 21.388], [8.205, 7.989, 13.108], [8.053, 7.849, 21.876], [3.435, 4.957, 15.4], [1.153, 1.101, 14.19], [2.73, 2.779, 17.802], [8.37, 10.213, 12.142], [6.847, 9.979, 16.39], [2.451, 3.43, 14.966], [9.669, 3.138, 17.808], [1.334, 9.583, 15.624], [1.981, 8.497, 13.918], [9.656, 1.358, 15.022], [6.855, 0.436, 18.201], [0.011, 8.698, 17.514], [8.158, 1.982, 18.062], [9.237, 7.138, 16.353], [2.908, 5.976, 14.023], [8.296, 5.92, 15.266], [8.151, 7.974, 11.2], [4.476, 10.633, 19.374], [5.224, 0.824, 16.214], [3.823, 1.685, 12.133], [4.925, 6.249, 15.878], [0.43, 7.079, 15.79], [6.201, 1.997, 14.508]]}, "notes_on_the_results": {"known_limit": "Where our DFT code holds a lanthanide's 4f shell in the core, it uses pslibrary's PAW files with an added f projector. That projector was set by agreement with VASP, so a repeat in VASP isn't wholly independent. "}, "run_times": ["melt and quench of 2 cells with the learned potential PET-MAD, 64 runs (167 atoms): 2,032 to 8,424 s each on 4 vCPUs (AMD EPYC, Intel Xeon).", "r²SCAN relaxation in our DFT code, 128 runs (167 atoms): 123 to 1,285 s each on 16 vCPUs (AMD EPYC, Intel Xeon).", "HSE06 single point in our DFT code, 4 runs (167 atoms): 502 to 1,219 s each on 16 vCPUs (AMD EPYC, Intel Xeon)."]}